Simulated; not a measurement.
{"formula": "Hf4S", "space_group": "P2/c", "property": "orbital make-up of the electronic states", "method": {"name": "r²SCAN, with Löwdin's projections of the states", "program": "our DFT code", "known_error": "In our tests on 61 crystals, our DFT code and VASP agreed within 0.05 eV on a centre and 1 point on a share nine times in ten, but another choice of orbitals often changes a share by 10 to 60% of itself, and typically moves a centre by 0.1 eV, or by 0.3 for an early metal's d and 0.7 for a metal's p."}, "notes": ["Our DFT code projects the states on free atoms' orbitals, made orthogonal by Löwdin's method, and our own script averages over energy, so counts and shares are approximate.", "A shell's centre is the mean energy of the middle 80% of its filled states, over all its element's atoms, and its marks are the means around their 10% and 90% points. Its count includes its share of the bonds, so a formally empty shell has one too.", "Energies are from the Fermi level, and states are counted down to −17 eV. A shell may have gaps between its marks, so its centre is a mean and needn't be a level. Weight in a distant band can pull a mark far out, and the centre too.", "Densities of states are of both spins, and are converged to about 5%, except beside narrow peaks and in dips. Those at the Fermi level are averaged over about 0.1 eV, so beside a steep edge they take in its tail.", "The rest of the states lies in shells that aren't named, such as most elements' outer s, or in no orbital, as between the atoms. Most metals' empty p shells aren't projected on, so their neighbours' counts and shares take in part of that weight.", "These states are calculated without spin–orbit coupling, which would split Hf 5d."], "structure": {"cell": {"a": 5.532, "b": 6.617, "c": 5.776, "beta": 90.07}, "sites": [["Hf", "4g", 0.2785, 0.1124, 0.4148], ["Hf", "4g", 0.2872, 0.3667, 0.9151], ["S", "2e", 0, 0.3739, 0.25]], "relaxed_in": "r²SCAN", "starting_structure": "a calculated one from the Alexandria database"}, "values": {"filled_shells": {"Hf 5d": {"electrons_per_atom": 3.0, "centre_eV": -1.97, "lower_mark_eV": -5.8, "upper_mark_eV": -0.6}, "S 3p": {"electrons_per_atom": 4.4, "centre_eV": -6.32, "lower_mark_eV": -7.4, "upper_mark_eV": -3.4}}, "states_at_the_fermi_level_per_eV_per_atom": 0.52, "mean_states_per_eV_per_atom_in_ranges_from_the_fermi_level": {"−1.5 to 0 eV": 0.79, "−0.3 to 0 eV": 0.41, "0 to 0.3 eV": 0.61, "0 to 1.5 eV": 0.89}, "shares_at_the_fermi_level_percent": {"Hf 5d": 88, "S 3p": 1, "the rest": 10}, "states_at_the_fermi_level_per_eV_per_atom_of_its_element": {"Hf 5d": 0.57, "S 3p": 0.038}}, "ground_state": {"method": "r²SCAN", "program": "our DFT code", "energy_above_hull_meV_per_atom": 77, "magnetic_order": "none"}, "notes_on_the_results": {"notes": ["Within 1.5 eV of the Fermi level the density of states, per eV and atom and averaged over about 0.1 eV, is highest (1.41) at −1.25 eV. It stays above half of that from −1.88 to −0.78 eV, which reaches beyond those 1.5 eV. Within 1.5 eV of the Fermi level it is lowest (0.34) at −0.40 eV."]}, "run_times": {"this_property": ["Our DFT code, r²SCAN single point with density of states (10 atoms, 252 k-points, 1,440-point k-mesh for the density of states): 61 s on 16 vCPUs (AMD EPYC)."]}}